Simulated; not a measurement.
{"formula": "SiTe2", "space_group": "P2_1/c", "property": "one free layer's structure and bands, and the energy to peel it off the crystal", "method": {"name": "r²SCAN+rVV10, with HSE06 for the gap that is marked so", "program": "dft", "known_error": "In our tests its exfoliation energies lay within the wide scatter of measurements for three crystals and 35% under the one measurement for a fourth, the gaps of 11 monolayers were on average a fifth narrower than tunnelling spectra give on a substrate (which itself narrows them), and the ionisation energies of three dichalcogenides were within 0.15 eV of the usual values on a substrate, so that with the narrow gaps their affinities came out 0.4 to 0.6 eV too large, while wide-gap BN's ionisation energy was 1.5 eV too small. Those tests were all without HSE06."}, "notes": ["X lies along the layer's a, and Y along its b.", "The layer's other figures leave out spin–orbit coupling.", "The shortest contact between the crystal's layers is Te–Te.", "The layer was relaxed with about 14 Å of vacuum between its images, keeping its symmetry, and wasn't tested for distortions or unstable vibrations. Its cell is converged to about 0.3% by its stress, with any steps made between relaxations in fixed cells.", "The space group and the ground state are the bulk crystal's, as are the sizes of the errors in the later notes, though their warnings about the method hold for the layer too.", "The remaining notes are on the crystal's structure and ground state.", "Without spin–orbit coupling, a narrow gap in r²SCAN+rVV10 of a compound of Sb, Te, Hg or Tl can be too wide as well as too narrow.", "With spin–orbit coupling a gap in r²SCAN+rVV10 is usually too narrow, so it needn't be nearer the real one than the gap without."], "caution": "Some of these results are doubtful; see the notes after them.", "values": {"exfoliation_energy_meV_per_Å2": 17.9, "exfoliation_energy_meV_per_atom": 92, "layer_band_gap_eV": 1.73, "layer_gap_is_direct": null, "layer_least_direct_gap_eV": 1.73, "layer_least_direct_gap_at": "a point 0.9 of the way from Γ to X", "layer_band_gap_hse06_eV": 2.16, "layer_band_gap_with_spin_orbit_eV": 1.62, "layer_ionisation_energy_eV": 5.41, "layer_electron_affinity_eV": 3.68, "layer_magnetic_order": "none", "layer_thickness_between_outermost_nuclei_Å": 6.5, "layer_strain_when_freed_percent": {"least": -0.7, "greatest": 1.1}, "layer_spacing_in_the_crystal_Å": 6.56, "shortest_contact_between_layers_Å": 3.74}, "structure": {"free_layer": {"layer_group_in_its_standard_setting": "p2_1/b11", "cell": {"a": 6.693, "b": 18.599, "gamma": 90.0}, "columns": ["element", "x", "y", "height_Å"], "atoms": [["Si", 0.3299, 0.1962, -2.35], ["Si", 0.8299, 0.3038, -2.35], ["Si", 0.1095, 0.0646, -0.807], ["Si", 0.6096, 0.4354, -0.807], ["Si", 0.3905, 0.5646, 0.807], ["Si", 0.8904, 0.9354, 0.807], ["Si", 0.1701, 0.6962, 2.35], ["Si", 0.6701, 0.8038, 2.35], ["Te", 0.1961, 0.0791, -3.249], ["Te", 0.6961, 0.4209, -3.249], ["Te", 0.1847, 0.3126, -3.178], ["Te", 0.6847, 0.1874, -3.178], ["Te", 0.2452, 0.4526, -0.231], ["Te", 0.7452, 0.0474, -0.231], ["Te", 0.2514, 0.6818, -0.087], ["Te", 0.7514, 0.8183, -0.087], ["Te", 0.2486, 0.1817, 0.087], ["Te", 0.7486, 0.3183, 0.087], ["Te", 0.2548, 0.9526, 0.231], ["Te", 0.7548, 0.5474, 0.231], ["Te", 0.3153, 0.8126, 3.178], ["Te", 0.8153, 0.6874, 3.178], ["Te", 0.3039, 0.5791, 3.249], ["Te", 0.8039, 0.9209, 3.249]], "relaxed_in": "r²SCAN+rVV10"}, "bulk_crystal": {"cell": {"a": 6.59, "b": 18.737, "c": 6.62, "beta": 95.35}, "sites": [["Si", "4e", 0.1208, 0.0651, 0.1188], ["Si", "4e", 0.3571, 0.1964, 0.3582], ["Te", "4e", 0.0121, 0.0499, 0.7449], ["Te", "4e", 0.017, 0.6816, 0.2551], ["Te", "4e", 0.4818, 0.1867, 0.7288], ["Te", "4e", 0.4954, 0.0794, 0.2362]], "relaxed_in": "r²SCAN+rVV10", "starting_structure": "a guess, made by putting other elements into another crystal's structure, and relaxing or resizing it with learned potentials"}}, "ground_state": {"method": "r²SCAN+rVV10", "program": "dft", "energy_above_hull_meV_per_atom": 9, "magnetic_order": "none"}, "notes_on_the_results": {"notes": ["The layer's gap comes out indirect, with its valence top at Γ and its conduction bottom at S, but by under 0.1 eV, too little for the method to settle.", "In HSE06, by the DFT code, at the same positions and without spin–orbit coupling, the layer's gap is 2.16 eV, direct or nearly so. The crystal's gap in HSE06 is 1.41 eV.", "In the DFT code's r²SCAN+rVV10, the layer's gap is 1.62 eV with spin–orbit coupling and 1.73 eV without. The edges weren't searched for, so the gap with it may be narrower.", "The remaining notes are on the crystal's structure and ground state.", "The crystal lies 9 meV per atom above another structure of this formula, one built by analogy with a form of SiS₂, in space group P2_1/c too, whose strongest bonds, judged by their lengths, form a three-dimensional network.", "The ground state's band edges weren't searched for again with spin–orbit coupling, so its gap with that may be too wide."]}, "run_times": {"this_property": ["r²SCAN+rVV10 single point, 8 runs (24 atoms): from 16 s (40 k-points) to 22 s (8 k-points, cell with vacuum) on 16 vCPUs (AMD EPYC), summing to 2.6 min.", "r²SCAN+rVV10 single point (24 atoms, 4 k-points, cell with vacuum): 42 s on 4 vCPUs (AMD EPYC).", "r²SCAN+rVV10 relaxation in a fixed cell, 5 runs (24 atoms, 8 k-points, cell with vacuum): from 25 s (5 steps) to 46 s (7 steps) on 16 vCPUs (AMD EPYC), summing to 3.0 min.", "r²SCAN+rVV10 single point with band energies, 7 runs (24 atoms, cell with vacuum): from 39 s (4 k-points, bands at 17 k-points) to 1.8 min (8 k-points, bands at 49 k-points) on 16 vCPUs (AMD EPYC), summing to 8.2 min.", "HSE06 single point with band energies, 2 runs (24 atoms): 37 s (12 k-points, bands at 3 k-points) and 71 s (3 k-points, bands at 5 k-points, cell with vacuum) on 32 vCPUs (AMD EPYC).", "r²SCAN+rVV10+SOC single point with band energies (24 atoms, 4 k-points, bands at 13 k-points, cell with vacuum): 89 s on 16 vCPUs (AMD EPYC).", "Together these used 5.1 vCPU-hours."]}}